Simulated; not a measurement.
{"formula": "HfP2S6", "space_group": "Fdd2", "property": "second-order optical susceptibility", "method": {"name": "r²SCAN perturbation theory to third order, for the electrons at low frequency with the ions held, on the structure from r²SCAN+rVV10", "program": "The DFT code, with our own scripts for the figures over directions", "known_error": "In our tests on 17 crystals with gaps over 1.5 eV in r²SCAN, a main entry was typically 15% from the one measured with infrared light and at worst 3 times it, in NaNO₂, and small entries were far rougher."}, "notes": ["The response has local fields but no excitons, and keeps r²SCAN's own gap, which is about 2.6 eV on its k-mesh, though a mesh can miss the band edges.", "d is half of χ⁽²⁾, in Voigt's notation with x, y and z along a, b and c. Symmetry, and Kleinman's at low frequency, gives the entries that aren't listed, and all change sign in the inverted crystal.", "A powder's d is Kurtz and Perry's root mean square over orientations, which ignores phase matching. The largest d is a size, without its sign.", "Miller's ratio is the powder's d over the cube of the mean linear susceptibility.", "The values leave out spin–orbit coupling.", "The remaining notes are on the crystal's structure and ground state.", "The gap in r²SCAN+rVV10 is typically 20 to 30% too narrow, by our tests."], "structure": {"cell": {"a": 7.678, "b": 11.352, "c": 21.563}, "sites": [["Hf", "8a", 0, 0, 0], ["P", "16b", 0.1121, 0.0615, 0.1615], ["S", "16b", 0.0137, 0.2226, 0.9858], ["S", "16b", 0.0091, 0.2254, 0.1694], ["S", "16b", 0.012, 0.2726, 0.331]], "relaxed_in": "r²SCAN+rVV10", "starting_structure": "a calculated one from the Materials Project"}, "values": {"powder_d_pm_per_V": 8.65, "largest_d_with_pump_and_harmonic_polarised_alike_pm_per_V": 14.6, "light_polarised_for_that_d": "at θ = 58° from z and φ = 90° from x", "d_pm_per_V": {"d32": -13.7, "d33": 6.65, "d31": 0.01}, "refractive_indices_for_light_polarised": {"along a": 1.998, "along b": 2.167, "along c": 2.38}, "miller_ratio_pm_per_V": 0.159}, "ground_state": {"method": "r²SCAN+rVV10", "program": "dft", "energy_above_hull_meV_per_atom": 0, "magnetic_order": "none"}, "run_times": {"this_property": ["r²SCAN DFPT Raman tensors and χ⁽²⁾ with their ground state (18 atoms, 24 k-points, further k-points of its own for the field's response): 3.2 min on 16 vCPUs (AMD EPYC)."]}}